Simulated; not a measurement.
{"material": "amorphous As₂₉Ge₁₆Si₁₃Te₄₂", "nominal_atomic_percent": {"As": 29.0, "Ge": 16.0, "Si": 13.0, "Te": 42.0}, "how_its_cells_were_made": "A learned potential (a NEP) cooled 6 melts of about 100 atoms (starting temperature 1200 K) at 0.7 K/ps, under 0.3 GPa, and another, PET-MAD, annealed them. VASP, in r²SCAN+rVV10 without spin, then relaxed each glass's atoms and volume at 0 K. The melts were cooled under a load, which was chosen to bring six trial glasses near their measured densities. So fast a quench leaves more disorder than a real glass has, and the composition may really crystallise or unmix.", "cell": "Number 6 of 6. One cell's values scatter about the glass's.", "atoms_in_the_cell": {"As": 30, "Ge": 16, "Si": 13, "Te": 43}, "structure": {"method": "A learned potential's quench, last relaxed in r²SCAN+rVV10 by our DFT code.", "cubic_cell_side_angstrom": 14.673, "positions_angstrom": {"As": [[5.48, 12.52, 12.43], [10.36, 2.66, 13.02], [4.29, 2.73, 0.29], [0.32, 11.45, 11.1], [3.28, 3.55, 4.05], [14.23, 2.6, 14.35], [13.14, 4.08, 10.69], [8.87, 11.97, 10.67], [13.89, 12.14, 6.74], [6.53, 3.05, 14.03], [11.67, 4.93, 8.85], [14.39, 7.71, 9.82], [5.73, 5.37, 13.43], [5.92, 1.57, 5.8], [2.66, 11.27, 10.5], [12.38, 5.59, 12.46], [4.5, 5.03, 11.27], [8.8, 6.84, 6.87], [11.78, 2.0, 11.14], [0.84, 10.3, 7.22], [8.24, 14.32, 10.34], [2.14, 14.5, 12.87], [8.15, 10.16, 7.89], [1.01, 7.19, 7.78], [14.18, 13.55, 10.01], [0.77, 13.76, 7.93], [7.01, 8.54, 6.38], [5.79, 1.94, 11.91], [9.98, 4.99, 12.19], [0.7, 0.76, 11.07]], "Ge": [[13.29, 1.52, 1.86], [1.28, 11.25, 3.01], [8.24, 2.03, 6.48], [10.37, 10.04, 1.61], [4.08, 1.76, 2.55], [1.7, 13.57, 4.17], [3.49, 5.13, 14.63], [8.26, 9.54, 4.47], [3.33, 7.26, 11.37], [7.12, 5.38, 8.06], [2.71, 8.57, 14.46], [8.91, 13.18, 4.14], [9.12, 12.14, 13.11], [6.4, 13.41, 9.01], [6.03, 10.06, 0.9], [2.66, 7.72, 2.13]], "Si": [[13.34, 4.47, 7.22], [14.6, 1.76, 5.04], [3.6, 1.75, 12.87], [5.4, 3.79, 5.16], [2.3, 11.92, 8.22], [6.81, 14.5, 12.27], [3.52, 13.31, 11.36], [8.75, 8.1, 8.93], [12.19, 3.8, 14.04], [13.54, 1.19, 12.55], [14.31, 10.06, 9.26], [13.98, 9.14, 1.3], [12.28, 7.23, 8.89]], "Te": [[3.06, 9.52, 3.91], [12.12, 11.12, 8.51], [7.96, 3.03, 8.88], [10.69, 1.52, 2.2], [10.74, 8.42, 10.52], [9.37, 7.85, 2.89], [6.43, 10.84, 9.85], [4.53, 5.97, 2.32], [0.24, 6.82, 1.74], [4.27, 11.44, 6.7], [8.47, 9.88, 14.21], [4.19, 0.09, 9.38], [10.19, 11.13, 5.26], [2.35, 1.62, 5.81], [1.07, 4.56, 8.0], [7.03, 6.79, 10.27], [10.68, 13.41, 2.11], [13.47, 10.32, 3.45], [4.84, 12.45, 0.27], [2.21, 0.13, 1.87], [6.35, 0.72, 3.35], [12.88, 5.9, 5.18], [9.52, 14.46, 6.72], [14.35, 3.52, 3.27], [13.72, 14.27, 3.87], [1.09, 7.47, 12.73], [12.83, 13.93, 14.04], [3.24, 8.07, 8.85], [12.06, 8.23, 6.58], [6.77, 11.28, 3.18], [11.31, 4.96, 1.45], [4.8, 8.77, 12.95], [1.14, 10.74, 0.32], [11.61, 12.18, 12.28], [12.86, 2.02, 6.84], [6.71, 13.06, 6.49], [12.03, 8.79, 14.52], [2.3, 3.66, 11.85], [9.13, 5.83, 14.52], [8.39, 14.36, 14.23], [7.24, 5.01, 3.87], [4.69, 5.2, 7.11], [9.47, 3.72, 4.95]]}}, "density": {"method": "The volume that VASP's r²SCAN+rVV10 gave after the learned potential's quench.", "known_error": "It was about 4% under the measured density in 32 chalcogenide glasses and films.", "g_per_cm3": 4.87}, "thermal_conductivity": {"method": "Calculated by the harmonic theory of Allen and Feldman, in r²SCAN+rVV10 without spin, by our plane-wave PAW DFT code. That relaxed the cell's atoms again at its volume, to 0.003 eV/Å, and found its force constants by perturbation theory, at 300 eV and Γ. They were interpolated to 4×4×4 wavevectors. The long-ranged forces of the Born charges are left out in this cell, where the filled and empty levels at that k-point, which may be a defect's, lie within 0.5 eV, and the levels there are smeared by 0.05 eV. A mode's diffusivity sums its couplings to the others by the heat flux, and we gave that sum's delta function a Gaussian's standard deviation of 0.39 meV, which is four spacings of the lower half of the modes. The modes have Bose–Einstein statistics, and the structure is frozen at every temperature. Anharmonicity, the long free paths of sound waves, any electrons' heat and a film's interfaces are left out.", "known_error": "It usually reads low, and it failed its check on changes. For about 35 chalcogenide glasses and films at room temperature, it gave a median of about 0.75 of the measured value, and 0.6 to 1.15 for eight in ten. Most bulk selenides read about 0.7, as did Ge₂Sb₂Te₅, the best-measured film, while one laboratory's films and two Te-rich glasses mostly read high. It followed the changes among bulk Ge–Ga–Se glasses, but among like tellurides it did worse than assuming none. Other temperatures are unchecked, and many such glasses soften or crystallise below 600 K.", "at_300_k_w_per_m_k": 0.125, "along_x_y_and_z_at_300_k_w_per_m_k": [0.11, 0.144, 0.121], "by_temperature_w_per_m_k": {"100 K": 0.116, "150 K": 0.121, "200 K": 0.123, "250 K": 0.124, "300 K": 0.125, "400 K": 0.125, "500 K": 0.126, "600 K": 0.126}}, "run_times": ["r²SCAN+rVV10 relaxation, perturbation theory and Allen–Feldman sums in our DFT code (102 atoms): 1,070 s on 16 vCPUs (AMD EPYC)."]}